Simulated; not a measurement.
{"step": "Si2H6* → SiH3SiH2* + H*", "covered_by": "Ni*, 18 in the cell, or 15.6 a nm²", "face": "NiSi₂(111)", "about": "Part of a network of reactions for the thermal atomic layer deposition of NiSi2 on itself. The slab was cut from the crystal at rev-vdW-DF2's lattice (a = 5.437 Å), and is 10.9 Å thick, with its lowest 50% of atoms held and Si outermost. In rev-vdW-DF2 it had the lowest surface energy of 18 endings of 9 low-index faces that aren't polar, each in its smallest cell, at chemical potentials midway between those of the film's equilibria with its two neighbouring solids. In rev-vdW-DF2's tests of this slab with Cl, CO and an adatom, a finer k-mesh than the energies' moved an energy of adsorption by up to 0.02 eV (2.5%), a wider cell (where the site was the same) by 0.009 eV (1.1%), and more held layers by 0.01 eV (1.2%), where the percentages are of those energies' mean size.", "method": "Plane-wave PAW DFT in our DFT code. rev-vdW-DF2 made the structures and vibrations, from starts that learned potentials proposed, and r²SCAN+rVV10, optB88-vdW and RPBE are single points on those structures. optB88-vdW is close kin to rev-vdW-DF2, so their agreement shows little. RPBE has no dispersion, so it binds large fragments too weakly, to the slab and to each other. A star marks what is adsorbed. Energies are electronic, with no zero-point energy unless they say so. PET-MAD ran with D3 dispersion. The slab is Ni36Si72, with its lowest 54 atoms held, in a cell of 1.15 nm² by 30 Å, with a dipole correction. Its k-mesh is 2×2 shifted for structures and 3×3 shifted for energies, which are extrapolated from a Gaussian smearing of 0.2 eV. Each energy had a search for lower electronic states. rev-vdW-DF2's also tested for a magnet, and the other methods have spin only where it found one. But r²SCAN+rVV10, which favours magnets, was tried with spin on this layer in any case. In a bond or a structure the slab's atoms are marked (s) and the layer's (l), and z is from the slab's highest atom under the layer alone. Atoms count as bonded within 1.22 times the sum of their covalent radii plus 0.1 Å, and hollows of different stacking aren't told apart. Wavenumbers are with the slab held still, so by the reduced mass the stretch of a bond to one of its atoms is too low, by up to about half where that atom is much the lighter. The layer is held still too, so the stretch of a heavy atom's bond to one of its light atoms can be several times too low. The layer serves as the surface. Its atoms stay near their places in the lowest arrangement found in which all touch the slab, and none of the slab's moves by over about 1.8 Å. Each energy is taken against that layer alone. Whatever the equation names is added to the whole layer. Whether such a layer would form, or last at a process's temperature, isn't tested here. Each reactant and product is at its lowest found, in a cell of its own with the whole layer.", "the_layer_alone_in_rev-vdW-DF2": {"copies_by_their_bonds": {"Ni to 3 Ni and 4 Si": 9, "Ni to 1 Ni and 3 Si": 9}, "contacts_of_bonding_length_between_copies": {"Ni–Ni": 27}, "it_rebuilds_the_face": "It moves atoms of the slab by up to about 1.4 Å."}, "search": "The learned potential PET-MAD began 18 scans and 40 guesses with the bonds half made, and refined the lowest. DFT tried 2 of its lowest paths, and a lower one may exist. Moves between sites are taken to be faster than the step.", "known_errors": ["Against 15 barriers of small molecules on Ru, Rh, Ir and NiAl, derived from measurements (three are those of functionals that match molecular beams, one of them RPBE), the mean absolute error was 0.41 eV (46% of the mean size) in rev-vdW-DF2, 0.50 (55%) in r²SCAN+rVV10, 0.35 (39%) in optB88-vdW and 0.16 (18%) in RPBE. On average rev-vdW-DF2 put the 7 from the gas 0.56 eV (77%) too low, the 5 splittings on the surface 0.29 eV (31%) too low and the 3 recombinations 0.28 eV (22%) too high. In rev-vdW-DF2, 29 differences between them of over 0.2 eV (0.87 on average) were 58% off, and 86% had the right sign. So rev-vdW-DF2 missed our pass mark (0.2 eV and 25%, with differences under 50% off and 85% right in sign). RPBE met it. Trends between faces are barely tested. No measured case had a halogen, a precursor or a large ligand, or was on Mo or a silicide.", "That check is of clean faces. Among spectators only two values were checked, water's binding among O on Ru and CO's barrier to burning among O on Rh (with 0.44 of a layer, against the measured 0.5), and the mean absolute error was 0.18 eV (20% of the mean size) in rev-vdW-DF2, 0.33 (37%) in r²SCAN+rVV10, 0.18 (21%) in optB88-vdW and 0.27 (30%) in RPBE. These are too few for a pass.", "A lower arrangement may exist. A fragment that is no step's reactant has seldom had such a start.", "Of 161 random states and tops on covered faces, a search twice as long from another seed found one lower by over 0.1 eV for 29 (18%), by 1.12 eV at most, and only a higher one for 25. It found one for 1 of the 2 that had none.", "In 14 random cases with no spin in the narrower cells, VASP's r²SCAN+rVV10 gave the saddles' heights over their two ends within 0.008 eV of this program's on average (1.0% of their mean size), and 0.04 eV at worst."], "outcome": "The top is a saddle that was converged on DFT's forces, with a negative curvature along its mode. DFT relaxations from its two sides gave the structures before and after it. Those could stop at 0.05 eV/Å, so either may be a shelf and no true minimum.", "top_above_the_reactants_eV": {"covered": {"rev-vdW-DF2": 0.56, "r²SCAN+rVV10": 0.55, "optB88-vdW": 0.63, "RPBE": 0.62, "range": "0.08 eV, 14% of their mean size (0.08 eV without RPBE)"}, "clean": {"rev-vdW-DF2": 0.55, "r²SCAN+rVV10": 0.57, "optB88-vdW": 0.6, "RPBE": 0.67}}, "top_above_the_free_molecule_eV": {"covered": {"rev-vdW-DF2": -2.15, "r²SCAN+rVV10": -2.84, "optB88-vdW": -1.56, "RPBE": -0.92, "range": "1.92 eV, 103% of their mean size (1.28 eV without RPBE)", "signs": "agree"}, "clean": {"rev-vdW-DF2": 0.19, "r²SCAN+rVV10": 0.22, "optB88-vdW": 0.16, "RPBE": 0.87}}, "top_above_the_products_eV": {"covered": {"rev-vdW-DF2": 0.33, "r²SCAN+rVV10": 0.24, "optB88-vdW": 0.55, "RPBE": 0.53, "range": "0.31 eV, 75% of their mean size (0.31 eV without RPBE)"}, "clean": {"rev-vdW-DF2": 1.31, "r²SCAN+rVV10": 1.55, "optB88-vdW": 1.33, "RPBE": 1.36}}, "reaction_energy_eV": {"clean": {"rev-vdW-DF2": -0.76, "r²SCAN+rVV10": -0.98, "optB88-vdW": -0.74, "RPBE": -0.68}}, "rise_of_the_top_from_the_clean_face_eV": {"rev-vdW-DF2": -2.34, "r²SCAN+rVV10": -3.06, "optB88-vdW": -1.72, "RPBE": -1.79, "range": "1.34 eV, 60% of their mean size (1.34 eV without RPBE)", "signs": "agree"}, "rates": {"about": "By transition-state theory, at kT/h over the highest in free energy of the top and the two sides, with no tunnelling, diffusion or count of equivalent paths. Where two fragments meet, a constant is per site, and is to be multiplied by both coverages. The adsorbate's atoms vibrate harmonically on a rigid slab, with imaginary modes and those under 50 cm⁻¹ raised to that, which understates the entropy of what is loosely bound. They leave out the layer's own vibrations and the entropy of its arrangements.", "°C": [200, 300, 400], "forward": {"rev-vdW-DF2_zero_point_change_to_the_top_eV": -0.11, "rev-vdW-DF2_prefactor_over_the_top_at_300_°C_per_s": "1.8e+13", "log10_rate_constant_per_s": {"rev-vdW-DF2": [8.3, 9.3, 9.9], "r²SCAN+rVV10": [8.5, 9.4, 10.0], "optB88-vdW": [7.6, 8.7, 9.4], "RPBE": [7.7, 8.8, 9.5], "range": [0.9, 0.7, 0.6], "range_without_RPBE": [0.9, 0.7, 0.6]}}, "backward": {"rev-vdW-DF2_zero_point_change_to_the_top_eV": -0.09, "rev-vdW-DF2_prefactor_over_the_top_at_300_°C_per_s": "5.3e+12", "log10_rate_constant_per_s": {"rev-vdW-DF2": [10.1, 10.6, 11.0], "r²SCAN+rVV10": [11.1, 11.4, 11.7], "optB88-vdW": [7.8, 8.7, 9.4], "RPBE": [8.0, 8.9, 9.5], "range": [3.3, 2.7, 2.3], "range_without_RPBE": [3.3, 2.7, 2.3]}}, "from_the_gas": {"about": "Of an ideal gas that is trapped at every collision, and then either leaves or takes this step, on 15 sites a nm².", "collisions_per_site_and_s_at_10_Pa": [10000.0, 9300.0, 8600.0], "log10_chance_per_collision": {"rev-vdW-DF2": [0.0, 0.0, 0.0], "r²SCAN+rVV10": [0.0, 0.0, 0.0], "optB88-vdW": [0.0, 0.0, 0.0], "RPBE": [0.0, 0.0, 0.0], "range": [0.0, 0.0, 0.0], "range_without_RPBE": [0.0, 0.0, 0.0]}}}, "in_rev-vdW-DF2": {"apart": {"Si2H6*": "Si to 3 Ni and 1 Si; H to 1 Ni (×4); Si to 4 Ni and 1 Si", "H*": "H to 1 Ni and 1 Si", "SiH3SiH2*": "Si to 4 Ni; H to 1 Ni (×3); Si to 1 Ni"}, "along_the_path": {"before": {"eV_against_the_top_on_the_structures_mesh": -0.58, "parting_Si1–H2_Å": 1.71, "bonded": "Si to 3 Ni and 1 Si; H to 1 Ni (×4); Si to 4 Ni and 1 Si"}, "top": {"eV_against_the_top_on_the_structures_mesh": 0.0, "parting_Si1–H2_Å": 3.27, "bonded": "Si to 3 Ni and 1 Si; H to 1 Ni (×4); Si to 4 Ni and 1 Si"}, "after": {"eV_against_the_top_on_the_structures_mesh": -0.13, "parting_Si1–H2_Å": 4.3, "bonded": "Si to 3 Ni and 1 Si; H to 2 Ni; H to 1 Ni (×3); Si to 4 Ni and 1 Si"}}, "at_the_top": {"bonds_to_the_slab_Å": {"Si1–Ni(l)": [2.22, 2.34, 2.46], "Si1–Si(s)": [2.7], "H2–Ni(l)": [1.59], "H4–Ni(l)": [1.55], "Si5–Ni(l)": [2.28, 2.31, 2.49, 2.5], "Si5–Si(s)": [2.81], "H6–Ni(l)": [1.58], "H8–Ni(l)": [1.56]}, "own_bonds_Å": {"Si1–H3": 1.51, "Si1–H4": 1.76, "Si1–Si5": 2.85, "Si5–H6": 1.73, "Si5–H7": 1.49, "Si5–H8": 1.74}, "bader_charge_e": 0.17, "bader_charges_e": {"Si1": 1.25, "H2": -0.21, "H3": -0.6, "H4": -0.41, "Si5": 1.6, "H6": -0.44, "H7": -0.61, "H8": -0.41}, "work_function_eV": {"the_layer_alone": 4.96, "with_it": 4.82}, "wavenumbers_cm-1": "426i 142 174 221 253 266 299 336 398 473 504 522 567 604 686 939 988 1007 1371 1573 1648 1653 2055 2117", "structure_Å": "Si1 0.00 0.00 1.79; H2 -0.72 -3.12 1.15; H3 -0.22 -0.01 3.28; H4 1.59 0.71 2.07; Si5 -0.27 2.84 1.80; H6 -1.85 2.20 2.10; H7 0.20 2.69 3.21; H8 -0.69 4.51 2.09; Si(s) -0.17 0.39 -0.87; Ni(l) 1.48 1.45 0.71; Ni(l) -0.19 -1.78 0.48; Ni(l) -1.73 1.40 0.74; Si(s) 1.76 3.74 0.09; Ni(l) -0.12 2.68 -0.69; Ni(l) -0.24 4.79 0.62"}}, "notes": ["Si2H6* is bound differently on the clean face (no bond to the slab), so the two faces' values are of unlike states.", "The two faces' tops are bound in unlike ways, so their difference includes a change of path."], "doubts": ["Some of these results are doubtful; see the notes after them."], "notes_on_the_results": {"doubts": ["Si2H6* moves an atom of the slab or the layer by 0.79 Å, so it doesn't simply lie on the face as that was cut.", "The top moves an atom of the slab or the layer by 0.85 Å, so it doesn't simply lie on the face as that was cut."]}, "run_times": ["a search for a fragment's layers with the learned potential PET-MAD (135 atoms): 3,081 s on 16 vCPUs (AMD EPYC).", "anneals by molecular dynamics, and relaxations with a learned potential, and not DFT (126 atoms): 50 s on one shared H100.", "relaxations with a learned potential, and not DFT (126 atoms): 1 s on one shared H100.", "rev-vdW-DF2 relaxation of a slab in our DFT code, 3 runs (126 atoms): 137 to 209 s each on 16 vCPUs (AMD EPYC, Intel Xeon).", "rev-vdW-DF2 single point on a slab in our DFT code, with a search for lower electronic states, 4 runs (126 to 134 atoms): 41 to 895 s each on 16 vCPUs (AMD EPYC, Intel Xeon).", "a search for a fragment's poses with the learned potential PET-MAD (134 atoms): 522 s on 16 vCPUs (AMD EPYC).", "a search for a step's saddles with the learned potential PET-MAD (134 atoms): 3,025 s on 16 vCPUs (Intel Xeon).", "rev-vdW-DF2 search for a saddle and its ends in our DFT code, with the learned potential PET-MAD choosing the steps (134 atoms): 2,954 s on 16 vCPUs (Intel Xeon).", "r²SCAN+rVV10 single point on a slab in our DFT code, with a search for lower electronic states, 2 runs (126 to 134 atoms): 279 to 452 s each on 16 vCPUs (Intel Xeon).", "optB88-vdW single point on a slab in our DFT code, with a search for lower electronic states, 2 runs (126 to 134 atoms): 82 to 110 s each on 16 vCPUs (Intel Xeon).", "RPBE single point on a slab in our DFT code, with a search for lower electronic states, 2 runs (126 to 134 atoms): 60 to 100 s each on 16 vCPUs (AMD EPYC, Intel Xeon).", "r²SCAN+rVV10 single point on a slab in our DFT code, with a search for lower electronic states, 2 runs (126 to 134 atoms): 443 to 729 s each on 32 vCPUs (AMD EPYC, Intel Xeon).", "rev-vdW-DF2 force constants of an adsorbate by finite differences in our DFT code, 2 runs (134 atoms): 442 to 836 s each on 16 vCPUs (AMD EPYC, Intel Xeon)."]}